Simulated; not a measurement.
{"formula": "Rb2NaAl3F12", "space_group": "P2_1/m", "property": "orbital make-up of the electronic states", "method": {"name": "r²SCAN, with Löwdin's projections of the states", "program": "our DFT code", "known_error": "In our tests on 61 crystals, our DFT code and VASP agreed within 0.05 eV on a centre and 1 point on a share nine times in ten, but another choice of orbitals often changes a share by 10 to 60% of itself, and typically moves a centre by 0.1 eV, or by 0.3 for an early metal's d and 0.7 for a metal's p."}, "notes": ["Our DFT code projects the states on free atoms' orbitals, made orthogonal by Löwdin's method, and our own script averages over energy, so counts and shares are approximate.", "A shell's centre is the mean energy of the middle 80% of its filled states, over all its element's atoms, and its marks are the means around their 10% and 90% points. Its count includes its share of the bonds, so a formally empty shell has one too.", "What a shell has below the lowest energy that is counted, as in the 2s bands of N, O and F, is left out, so its count can be short.", "Energies are from the valence-band top, and states are counted down to −12 eV, or −17 for Rb 4p. A shell may have gaps between its marks, so its centre is a mean and needn't be a level. Weight in a distant band can pull a mark far out, and the centre too.", "The shares of the highest filled and the lowest empty state are means over any states that are degenerate with them. Those within 0.3 eV can differ, since a flatter band nearby can outweigh that state.", "These states are calculated without spin–orbit coupling, which would split Rb 4p.", "The remaining notes are on the crystal's structure and ground state.", "The gap of a halide in r²SCAN is typically 25 to 35% too narrow, by our tests."], "caution": "Some of these results are doubtful; see the notes after them.", "values": {"filled_shells": {"Rb 4p": {"electrons_per_atom": 6.0, "centre_eV": -6.55, "lower_mark_eV": -6.7, "upper_mark_eV": -6.3}, "Al 3p": {"electrons_per_atom": 0.5, "centre_eV": -3.47, "lower_mark_eV": -5.2, "upper_mark_eV": -1.2}, "F 2p": {"electrons_per_atom": 5.7, "centre_eV": -1.71, "lower_mark_eV": -4.2, "upper_mark_eV": -0.2}}, "shares_within_0.3_eV_of_the_valence_band_top_percent": {"F 2p": 99, "the rest": 1}, "shares_within_0.3_eV_of_the_conduction_band_bottom_percent": {"F 2p": 1, "Al 3p": 1, "the rest": 97}, "shares_of_the_highest_filled_state_percent": {"F 2p": 99, "the rest": 1}, "shares_of_the_lowest_empty_state_percent": {"the rest": 100}}, "structure": {"cell": {"a": 7.081, "b": 6.982, "c": 9.822, "beta": 90.88}, "sites": [["Rb", "2e", 0.0041, 0.25, 0.3858], ["Rb", "2e", 0.5254, 0.25, 0.1399], ["Na", "2e", 0.2143, 0.25, 0.7446], ["Al", "2a", 0, 0, 0], ["Al", "2d", 0.5, 0, 0.5], ["Al", "2e", 0.7054, 0.25, 0.7741], ["F", "2e", 0.0787, 0.25, 0.0054], ["F", "2e", 0.4906, 0.25, 0.8622], ["F", "2e", 0.5139, 0.25, 0.4438], ["F", "2e", 0.9117, 0.25, 0.6797], ["F", "4f", 0.1368, 0.5343, 0.8546], ["F", "4f", 0.2052, 0.564, 0.109], ["F", "4f", 0.2751, 0.0407, 0.5674], ["F", "4f", 0.3918, 0.5583, 0.3345]], "relaxed_in": "r²SCAN", "starting_structure": "a measured one from the Crystallography Open Database"}, "ground_state": {"method": "r²SCAN", "program": "our DFT code", "energy_above_hull_meV_per_atom": 0, "magnetic_order": "none"}, "notes_on_the_results": {"notes": ["The highest energy at which Rb 4p holds most of the states is −6.33 eV, and the next band begins 0.45 eV above that.", "The rest of the states lies in shells that aren't named, such as most elements' outer s, or in no orbital, as between the atoms. At the conduction-band bottom it is so large that the named shells are a poor description. Most metals' empty p shells aren't projected on, so their neighbours' counts and shares take in part of that weight."]}, "run_times": {"this_property": ["Our DFT code, r²SCAN single point with density of states (36 atoms, 48 k-points, 384-point k-mesh for the density of states): 75 s on 16 vCPUs (AMD EPYC)."]}}